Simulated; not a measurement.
{"series": "Responses to fields and strains: Fluorite oxides with 4 Te on cation sites, in a cell of 32 formula units, stress-free", "what_changes": "the host", "about": "These values are gathered from the members' own records, and the series may have further members that aren't given here. A pair of members is compared in the methods that have both. The methods disagree on it if two put it in opposite orders, each by more than any stated margin, and it's otherwise too close to tell if one is within that margin. Signs are counted likewise. A percentage is null where the mean size is within the margin. Agreement between methods doesn't show that they're right.", "quantities": [{"quantity": "the polar phase's mean static permittivity", "methods_and_checks": ["DFT, for one domain at 0 K, from structures that the learned potential PET-MAD proposed. Each functional has its own relaxations. Against measurements, the static permittivity of stress-free cells in r²SCAN+rVV10 had errors of −31 to +145% (8 values) in HfO2 and its alloys and −11 to +27% (6 values) in ZrO2 and its alloys."], "members": [{"member": "Hf0.5Zr0.5O2", "r²SCAN+rVV10": 27.6, "r²SCAN": 29.3, "PBEsol": 28.3, "LDA": 26.4, "HSE06": 32.7}, {"member": "HfO2", "r²SCAN+rVV10": 25.5, "r²SCAN": 26.9, "PBEsol": 26.4, "LDA": 24.9, "HSE06": 29.1}, {"member": "ZrO2", "r²SCAN+rVV10": 29.4, "r²SCAN": 30.3, "PBEsol": 30.3, "LDA": 28.1, "HSE06": 28.8}], "agreement": {"margin": 0.3, "all methods": {"on_each_member's_sign": {"agree": 3, "disagree": 0}, "on_each_pair's_order": {"agree": 1, "disagree": 1, "too_close_to_tell": 1}}, "r²SCAN against r²SCAN+rVV10": {"on_each_member's_sign": {"agree": 3, "disagree": 0}, "on_each_pair's_order": {"agree": 3, "disagree": 0}, "mean_difference": 1.33, "mean_absolute_difference_as_percent_of_the_mean_size": 4.8, "mean_absolute_difference_in_changes_between_members_as_percent_of_their_mean_size": 20.5}, "PBEsol against r²SCAN+rVV10": {"on_each_member's_sign": {"agree": 3, "disagree": 0}, "on_each_pair's_order": {"agree": 3, "disagree": 0}, "mean_difference": 0.833, "mean_absolute_difference_as_percent_of_the_mean_size": 3.0, "mean_absolute_difference_in_changes_between_members_as_percent_of_their_mean_size": 5.1}, "LDA against r²SCAN+rVV10": {"on_each_member's_sign": {"agree": 3, "disagree": 0}, "on_each_pair's_order": {"agree": 3, "disagree": 0}, "mean_difference": -1.03, "mean_absolute_difference_as_percent_of_the_mean_size": 3.8, "mean_absolute_difference_in_changes_between_members_as_percent_of_their_mean_size": 17.9}, "HSE06 against r²SCAN+rVV10": {"on_each_member's_sign": {"agree": 3, "disagree": 0}, "on_each_pair's_order": {"agree": 1, "disagree": 1, "too_close_to_tell": 1}, "mean_difference": 2.7, "mean_absolute_difference_as_percent_of_the_mean_size": 11.3, "mean_absolute_difference_in_changes_between_members_as_percent_of_their_mean_size": 146.2}}}, {"quantity": "the polar phase's e33, in C/m²", "methods_and_checks": ["DFT, for one domain at 0 K, from structures that the learned potential PET-MAD proposed. Each functional has its own relaxations. Signs are for an axis along the polarisation, as counted from the fluorite structure. This quantity wasn't checked against measurements in HfO2 or ZrO2."], "members": [{"member": "Hf0.5Zr0.5O2", "r²SCAN+rVV10": -0.79, "r²SCAN": -0.63, "PBEsol": -0.84, "LDA": -1.03, "HSE06": -0.41}, {"member": "HfO2", "r²SCAN+rVV10": -0.78, "r²SCAN": -0.65, "PBEsol": -0.83, "LDA": -0.98, "HSE06": -0.56}, {"member": "ZrO2", "r²SCAN+rVV10": -0.86, "r²SCAN": -0.71, "PBEsol": -0.88, "LDA": -1.1, "HSE06": -0.69}], "agreement": {"margin": 0.015, "all methods": {"on_each_member's_sign": {"agree": 3, "disagree": 0}, "on_each_pair's_order": {"agree": 2, "disagree": 1}}, "r²SCAN against r²SCAN+rVV10": {"on_each_member's_sign": {"agree": 3, "disagree": 0}, "on_each_pair's_order": {"agree": 2, "disagree": 0, "too_close_to_tell": 1}, "mean_difference": 0.147, "mean_absolute_difference_as_percent_of_the_mean_size": 18.1, "mean_absolute_difference_in_changes_between_members_as_percent_of_their_mean_size": 37.5}, "PBEsol against r²SCAN+rVV10": {"on_each_member's_sign": {"agree": 3, "disagree": 0}, "on_each_pair's_order": {"agree": 2, "disagree": 0, "too_close_to_tell": 1}, "mean_difference": -0.04, "mean_absolute_difference_as_percent_of_the_mean_size": 4.9, "mean_absolute_difference_in_changes_between_members_as_percent_of_their_mean_size": 37.5}, "LDA against r²SCAN+rVV10": {"on_each_member's_sign": {"agree": 3, "disagree": 0}, "on_each_pair's_order": {"agree": 2, "disagree": 0, "too_close_to_tell": 1}, "mean_difference": -0.227, "mean_absolute_difference_as_percent_of_the_mean_size": 28.0, "mean_absolute_difference_in_changes_between_members_as_percent_of_their_mean_size": 50.0}, "HSE06 against r²SCAN+rVV10": {"on_each_member's_sign": {"agree": 3, "disagree": 0}, "on_each_pair's_order": {"agree": 2, "disagree": 0, "too_close_to_tell": 1}, "mean_difference": 0.257, "mean_absolute_difference_as_percent_of_the_mean_size": 31.7, "mean_absolute_difference_in_changes_between_members_as_percent_of_their_mean_size": 262.5}}}, {"quantity": "the polar phase's d33 with its plane clamped, in pm/V", "methods_and_checks": ["DFT, for one domain at 0 K, from structures that the learned potential PET-MAD proposed. Each functional has its own relaxations. Signs are for an axis along the polarisation, as counted from the fluorite structure. This quantity wasn't checked against measurements in HfO2 or ZrO2."], "members": [{"member": "Hf0.5Zr0.5O2", "r²SCAN+rVV10": -2.24, "r²SCAN": -1.79, "PBEsol": -2.46, "LDA": -2.9, "HSE06": -1.16}, {"member": "HfO2", "r²SCAN+rVV10": -2.12, "r²SCAN": -1.77, "PBEsol": -2.35, "LDA": -2.64, "HSE06": -1.52}, {"member": "ZrO2", "r²SCAN+rVV10": -2.55, "r²SCAN": -2.13, "PBEsol": -2.65, "LDA": -3.19, "HSE06": -1.99}], "agreement": {"margin": 0.05, "all methods": {"on_each_member's_sign": {"agree": 3, "disagree": 0}, "on_each_pair's_order": {"agree": 2, "disagree": 1}}, "r²SCAN against r²SCAN+rVV10": {"on_each_member's_sign": {"agree": 3, "disagree": 0}, "on_each_pair's_order": {"agree": 2, "disagree": 0, "too_close_to_tell": 1}, "mean_difference": 0.407, "mean_absolute_difference_as_percent_of_the_mean_size": 17.7, "mean_absolute_difference_in_changes_between_members_as_percent_of_their_mean_size": 23.3}, "PBEsol against r²SCAN+rVV10": {"on_each_member's_sign": {"agree": 3, "disagree": 0}, "on_each_pair's_order": {"agree": 3, "disagree": 0}, "mean_difference": -0.183, "mean_absolute_difference_as_percent_of_the_mean_size": 8.0, "mean_absolute_difference_in_changes_between_members_as_percent_of_their_mean_size": 30.2}, "LDA against r²SCAN+rVV10": {"on_each_member's_sign": {"agree": 3, "disagree": 0}, "on_each_pair's_order": {"agree": 3, "disagree": 0}, "mean_difference": -0.607, "mean_absolute_difference_as_percent_of_the_mean_size": 26.3, "mean_absolute_difference_in_changes_between_members_as_percent_of_their_mean_size": 32.6}, "HSE06 against r²SCAN+rVV10": {"on_each_member's_sign": {"agree": 3, "disagree": 0}, "on_each_pair's_order": {"agree": 2, "disagree": 1}, "mean_difference": 0.747, "mean_absolute_difference_as_percent_of_the_mean_size": 32.4, "mean_absolute_difference_in_changes_between_members_as_percent_of_their_mean_size": 120.9}}}, {"quantity": "the tetragonal phase's mean static permittivity", "methods_and_checks": ["DFT, for one domain at 0 K, from structures that the learned potential PET-MAD proposed. Each functional has its own relaxations. Against measurements, the static permittivity of stress-free cells in r²SCAN+rVV10 had errors of −31 to +145% (8 values) in HfO2 and its alloys and −11 to +27% (6 values) in ZrO2 and its alloys."], "members": [{"member": "Hf0.5Zr0.5O2", "note": "In every method the tetragonal cell has distorted with the cell's own period, and only 4 to 43% of the Hf and Zr that could have eight bonds keep them. That can halve its permittivity. In r²SCAN+rVV10 the tetragonal cell would deform if it were wholly free, so its permittivity is only that of a held cell. The other methods weren't tested for that.", "PBEsol": 45.2, "LDA": 38.9, "HSE06": 28.2}, {"member": "HfO2", "note": "In every method the tetragonal cell has distorted with the cell's own period, and only 11 to 39% of the Hf and Zr that could have eight bonds keep them. That can halve its permittivity.", "r²SCAN+rVV10": 31.7, "r²SCAN": 35.5, "PBEsol": 46.9, "LDA": 43.7, "HSE06": 34.3}, {"member": "ZrO2", "note": "In r²SCAN+rVV10, r²SCAN, LDA and HSE06 the tetragonal cell has distorted with the cell's own period, and only 29 to 79% of the Hf and Zr that could have eight bonds keep them. That can halve its permittivity. In r²SCAN+rVV10 the tetragonal cell would deform if it were wholly free, so its permittivity is only that of a held cell. The other methods weren't tested for that. The tetragonal phase's atoms moved further after its cell was relaxed, which leaves a stress of 1.0 GPa in LDA.", "PBEsol": 56.1, "LDA": 42.0, "HSE06": 48.3}]}, {"quantity": "the monoclinic phase's mean static permittivity", "methods_and_checks": ["DFT, for one domain at 0 K, from structures that the learned potential PET-MAD proposed. Each functional has its own relaxations. Against measurements, the static permittivity of stress-free cells in r²SCAN+rVV10 had errors of −31 to +145% (8 values) in HfO2 and its alloys and −11 to +27% (6 values) in ZrO2 and its alloys."], "members": [{"member": "Hf0.5Zr0.5O2", "r²SCAN+rVV10": 22.3, "r²SCAN": 22.9, "PBEsol": 23.3, "LDA": 22.2, "HSE06": 22.5}, {"member": "HfO2", "r²SCAN+rVV10": 21.0, "r²SCAN": 21.4, "PBEsol": 22.0, "LDA": 21.1, "HSE06": 21.0}, {"member": "ZrO2", "r²SCAN+rVV10": 23.8, "r²SCAN": 24.5, "PBEsol": 24.6, "LDA": 23.3, "HSE06": 24.9}], "agreement": {"margin": 0.2, "all methods": {"on_each_member's_sign": {"agree": 3, "disagree": 0}, "on_each_pair's_order": {"agree": 3, "disagree": 0}}, "r²SCAN against r²SCAN+rVV10": {"on_each_member's_sign": {"agree": 3, "disagree": 0}, "on_each_pair's_order": {"agree": 3, "disagree": 0}, "mean_difference": 0.567, "mean_absolute_difference_as_percent_of_the_mean_size": 2.5, "mean_absolute_difference_in_changes_between_members_as_percent_of_their_mean_size": 10.7}, "PBEsol against r²SCAN+rVV10": {"on_each_member's_sign": {"agree": 3, "disagree": 0}, "on_each_pair's_order": {"agree": 3, "disagree": 0}, "mean_difference": 0.933, "mean_absolute_difference_as_percent_of_the_mean_size": 4.2, "mean_absolute_difference_in_changes_between_members_as_percent_of_their_mean_size": 7.1}, "LDA against r²SCAN+rVV10": {"on_each_member's_sign": {"agree": 3, "disagree": 0}, "on_each_pair's_order": {"agree": 3, "disagree": 0}, "mean_difference": -0.167, "mean_absolute_difference_as_percent_of_the_mean_size": 1.0, "mean_absolute_difference_in_changes_between_members_as_percent_of_their_mean_size": 21.4}, "HSE06 against r²SCAN+rVV10": {"on_each_member's_sign": {"agree": 3, "disagree": 0}, "on_each_pair's_order": {"agree": 3, "disagree": 0}, "mean_difference": 0.433, "mean_absolute_difference_as_percent_of_the_mean_size": 1.9, "mean_absolute_difference_in_changes_between_members_as_percent_of_their_mean_size": 39.3}}}]}